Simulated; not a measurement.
{"step": "AlO* → Al* + O*", "face": "Mo(321)", "about": "Part of a network of reactions for the thermal atomic layer deposition of Mo on itself. The slab was cut from the crystal at rev-vdW-DF2's lattice (a = 3.149 Å), and is 8.2 Å thick, with its lowest 45% of atoms held. It has narrow (110) terraces, between close-packed steps. In rev-vdW-DF2's tests of this slab with Cl, CO and an adatom, a finer k-mesh than the energies' moved an energy of adsorption by up to 0.02 eV (0.9%), a wider cell (where the site was the same) by 0.010 eV (0.5%), and more held layers by 0.007 eV (0.4%), where the percentages are of those energies' mean size.", "method": "Plane-wave PAW DFT in our DFT code. rev-vdW-DF2 made the structures and vibrations, from starts that learned potentials proposed, and r²SCAN+rVV10, optB88-vdW and RPBE are single points on those structures. optB88-vdW is close kin to rev-vdW-DF2, so their agreement shows little, and RPBE has no dispersion, so it binds large fragments too weakly. A star marks what is adsorbed. Each fragment is alone in its cell on a clean face, where a film that grows is crowded and rough. Energies are electronic, with no zero-point energy unless they say so. The slab is Mo66, with its lowest 30 atoms held, in a cell of 1.11 nm² by 22.5 Å, with a dipole correction. Its k-mesh is 2×2 shifted for structures and 3×3 for energies, which are extrapolated from a Gaussian smearing of 0.2 eV. Each energy had a search for lower electronic states. rev-vdW-DF2's also tested for a magnet, and the other methods have spin only where it found one. Wavenumbers are with the slab held still, so by the reduced mass the stretch of a bond to one of its atoms is too low, by up to about half where that atom is much the lighter. Reactants and products are each at their lowest found, and apart, from runs that aren't among those timed here. Atoms count as bonded within 1.22 times the sum of their covalent radii plus 0.1 Å, and hollows of different stacking aren't told apart.", "search": "The learned potential PET-MAD began 18 scans and 40 guesses with the bonds half made, and refined the lowest, which it also tried at 24 other places. Another learned potential climbed from 32 copies of the lowest tops. DFT tried 4 of the lowest paths, and a lower one may exist. Moves between sites and conformers are taken to be faster than the step. One calculator jumped between all these structures, which is the likely cause of any warning on its trajectory's energy.", "known_errors": ["Against 15 barriers of small molecules on Ru, Rh, Ir and NiAl, derived from measurements (three are those of functionals that match molecular beams, one of them RPBE), the mean absolute error was 0.41 eV (46% of the mean size) in rev-vdW-DF2, 0.50 (55%) in r²SCAN+rVV10, 0.35 (39%) in optB88-vdW and 0.16 (18%) in RPBE. On average rev-vdW-DF2 put the 7 from the gas 0.56 eV (77%) too low, the 5 splittings on the surface 0.29 eV (31%) too low and the 3 recombinations 0.28 eV (22%) too high. In rev-vdW-DF2, 29 differences between them of over 0.2 eV (0.87 on average) were 58% off, and 86% had the right sign. So rev-vdW-DF2 missed our pass mark (0.2 eV and 25%, with differences under 50% off and 85% right in sign). RPBE met it. Trends between faces are barely tested. No measured case had a halogen, a precursor or a large ligand, or was on Mo or a silicide.", "In all 26 whole reactions that were checked against tabulated enthalpies (of metal halides, carbonyls and RuO₄), all four methods put the way from the gaseous precursor to the film too far uphill, by a mean 1.6 to 1.9 eV a molecule (47% to 57% of the mean size). Their spread doesn't show this error, and how it's shared among the steps is unknown.", "A random 162 steps were searched again on PET-MAD alone, about three times as hard and from another seed. In rev-vdW-DF2 its top was over 0.1 eV lower (about 14% of a typical barrier) in 24, and that much higher in 11. Only 10 of the lower ones were converged saddles that lead to the products, and those were at most 0.5 eV lower.", "As a test of the program alone, VASP made r²SCAN+rVV10 single points on the same structures for 1099 steps of smaller fragments without spin. Its barriers differed from our DFT code's by a mean 0.004 eV (0.6% of their mean size), and by at most 0.03."], "outcome": "The top is a saddle that was converged on DFT's forces, with a negative curvature along its mode. DFT relaxations from its two sides gave the structures before and after it. Those could stop at 0.05 eV/Å, so either may be a shelf and no true minimum.", "top_above_the_reactants_eV": {"rev-vdW-DF2": 0.75, "r²SCAN+rVV10": 0.85, "optB88-vdW": 0.8, "RPBE": 0.87, "range": "0.12 eV, 15% of their mean size (0.10 eV without RPBE)"}, "reaction_energy_eV": {"rev-vdW-DF2": 0.14, "r²SCAN+rVV10": 0.14, "optB88-vdW": 0.18, "RPBE": 0.18, "range": "0.04 eV, 25% of their mean size (0.04 eV without RPBE)", "signs": "agree"}, "rates": {"about": "By transition-state theory, at kT/h over the highest in free energy of the top and the two sides, with no tunnelling, diffusion or count of equivalent paths. Where two fragments meet, a constant is per site, and is to be multiplied by both coverages. The adsorbate's atoms vibrate harmonically on a rigid slab, with imaginary modes and those under 50 cm⁻¹ raised to that, which understates the entropy of what is loosely bound.", "°C": [200, 300, 400], "forward": {"rev-vdW-DF2_zero_point_change_to_the_top_eV": -0.02, "rev-vdW-DF2_prefactor_over_the_top_at_300_°C_per_s": "5.5e+12", "log10_rate_constant_per_s": {"rev-vdW-DF2": [4.9, 6.3, 7.3], "r²SCAN+rVV10": [3.9, 5.5, 6.6], "optB88-vdW": [4.5, 5.9, 7.0], "RPBE": [3.6, 5.3, 6.4], "range": [1.3, 1.0, 0.9], "range_without_RPBE": [1.0, 0.8, 0.7]}}, "backward": {"rev-vdW-DF2_zero_point_change_to_the_top_eV": -0.02, "rev-vdW-DF2_prefactor_over_the_top_at_300_°C_per_s": "5.1e+12", "log10_rate_constant_per_s": {"rev-vdW-DF2": [6.4, 7.5, 8.3], "r²SCAN+rVV10": [5.3, 6.6, 7.6], "optB88-vdW": [6.3, 7.5, 8.3], "RPBE": [5.5, 6.8, 7.7], "range": [1.1, 0.9, 0.7], "range_without_RPBE": [1.1, 0.9, 0.7]}}}, "in_rev-vdW-DF2": {"apart": {"AlO*": "Al to 6 Mo; O to 2 Mo", "Al*": "Al to 6 Mo", "O*": "O to 3 Mo"}, "along_the_path": {"before": {"eV_against_the_top_on_the_structures_mesh": -0.08, "parting_Al1–O2_Å": 1.93, "bonded": "Al to 4 Mo; O to 3 Mo"}, "top": {"eV_against_the_top_on_the_structures_mesh": 0.0, "parting_Al1–O2_Å": 2.44, "bonded": "Al to 6 Mo; O to 3 Mo"}, "after": {"eV_against_the_top_on_the_structures_mesh": -0.01, "parting_Al1–O2_Å": 2.77, "bonded": "Al to 6 Mo; O to 3 Mo"}}, "at_the_top": {"bonds_to_the_slab_Å": {"Al1–Mo(s)": [2.64, 2.68, 2.8, 2.93, 3.12, 3.14], "O2–Mo(s)": [2.02, 2.03, 2.23]}, "bader_charge_e": -0.56, "bader_charges_e": {"Al1": 0.59, "O2": -1.15}, "work_function_eV": {"clean": 4.45, "with_it": 4.48}, "d_band_centre_of_the_bonded_atoms_when_clean_eV": -0.19, "largest_move_of_a_slab_atom_Å": 0.19, "wavenumbers_cm-1": "21i 204 216 247 333 473", "structure_Å": "Al1 0.00 0.00 0.89; O2 0.69 -2.34 0.72; Mo(s) -1.04 0.28 -1.52; Mo(s) 1.02 -1.58 -1.35; Mo(s) 1.97 0.85 -0.71; Mo(s) -0.05 2.70 -0.71; Mo(s) -2.97 -0.50 0.06; Mo(s) -1.22 -2.38 0.05; Mo(s) 1.04 -4.20 0.02"}}, "run_times": ["a search for a fragment's poses with the learned potential PET-MAD (68 atoms): 130 s on 16 vCPUs (AMD EPYC).", "a search for a step's saddles with the learned potential PET-MAD (68 atoms): 530 s on 16 vCPUs (Intel Xeon).", "rev-vdW-DF2 search for a saddle and its ends in our DFT code, with the learned potential PET-MAD choosing the steps, 2 runs (68 atoms): 557 to 721 s each on 16 vCPUs (AMD EPYC, Intel Xeon).", "rev-vdW-DF2 relaxation of a slab in our DFT code (66 atoms): 29 s on 16 vCPUs (AMD EPYC).", "rev-vdW-DF2 single point on a slab in our DFT code, with a search for lower electronic states, 3 runs (66 to 68 atoms): 15 to 317 s each on 16 vCPUs (AMD EPYC).", "r²SCAN+rVV10 single point on a slab in our DFT code, with a search for lower electronic states, 2 runs (66 to 68 atoms): 109 to 246 s each on 16 vCPUs (AMD EPYC, Intel Xeon).", "optB88-vdW single point on a slab in our DFT code, with a search for lower electronic states, 2 runs (66 to 68 atoms): 31 to 37 s each on 16 vCPUs (AMD EPYC).", "RPBE single point on a slab in our DFT code, with a search for lower electronic states, 2 runs (66 to 68 atoms): 29 to 38 s each on 16 vCPUs (AMD EPYC).", "searches for saddles and their ends with a learned potential, and not DFT (68 atoms): 19 s on one shared H100.", "rev-vdW-DF2 force constants of an adsorbate by finite differences in our DFT code (68 atoms): 145 s on 16 vCPUs (AMD EPYC)."]}